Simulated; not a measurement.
{"formula": "TlCaBr3", "space_group": "Cmcm", "property": "spin–orbit splittings at the band edges", "method": {"name": "r²SCAN with spin–orbit coupling", "program": "dft", "known_error": "In our tests on 11 semiconductors with no atom heavier than tellurium, r²SCAN's split-off energies were typically 5% under the measured ones (in Carrier and Wei, arXiv:cond-mat/0403409), while its gaps are usually too narrow, and its spin splittings have had only one test against measurement (Sakano et al., arXiv:1205.3005)."}, "notes": ["The bands, and so the gap, were made self-consistent with spin–orbit coupling, with no atom moved.", "The crystal has an inversion, which with time reversal keeps every level twofold, so no band's spins are split.", "Coordinates of k are in the reciprocal axes of the conventional cell.", "The remaining notes are on the crystal's structure and ground state.", "Without spin–orbit coupling, the gap in r²SCAN+rVV10 of a halide of Tl or Pb is typically about 10% too narrow.", "With spin–orbit coupling a gap in r²SCAN+rVV10 is usually too narrow, so it needn't be nearer the real one than the gap without."], "values": {"r²SCAN_gap_without_the_coupling_eV": 4.1, "r²SCAN_gap_with_the_coupling_eV": 3.84, "valence_top_at": "Γ", "conduction_bottom_at": "zone-boundary point k = (0, 1, 0)", "valence_spin_splitting_meV": 0, "valence_spin_splitting_coefficient_α_eV_Å": 0, "conduction_spin_splitting_meV": 0, "conduction_spin_splitting_coefficient_α_eV_Å": 0}, "structure": {"cell": {"a": 4.227, "b": 13.88, "c": 10.816}, "sites": [["Tl", "4c", 0, 0.2557, 0.25], ["Ca", "4a", 0, 0, 0], ["Br", "4c", 0, 0.9342, 0.25], ["Br", "8f", 0, 0.3628, 0.5492]], "relaxed_in": "r²SCAN+rVV10", "starting_structure": "a calculated one from the Materials Project"}, "ground_state": {"method": "r²SCAN+rVV10", "program": "dft", "energy_above_hull_meV_per_atom": 0, "magnetic_order": "none"}, "notes_on_the_results": {"notes": ["Without the coupling, neither edge is a threefold level that lies clear of the other bands, so no split-off energy is given."]}, "run_times": {"this_property": ["r²SCAN single point, 2 runs (10 atoms): 13 s (48 k-points) and 14 s (144 k-points) on 4 vCPUs (Intel Xeon).", "r²SCAN single point with band energies, 2 runs (10 atoms, 48 k-points): 10 s (bands at 8 k-points) and 18 s (bands at 52 k-points) on 4 vCPUs (Intel Xeon).", "r²SCAN+SOC single point with band energies (10 atoms, 48 k-points, with a search for the band edges over many further k-points): 16 s on 16 vCPUs (Intel Xeon).", "Together these used 7.9 vCPU-minutes."]}}